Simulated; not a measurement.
{"formula": "TaW3", "space_group": "Fm-3m", "property": "phonon-limited electrical resistivity", "method": {"name": "Harmonic phonons and their coupling to the electrons by linear response in PBEsol, with spin–orbit coupling, and then the Boltzmann equation, whose result our own script scales to the converged plasma energy", "program": "dft", "known_error": "In our tests on 16 heavy metals it gave 0.6 to 1.3 times the measured resistivities, and typically 0.85 times."}, "notes": ["The resistivity is the ordered model's. Scattering by disorder is left out, and can far outweigh the phonons', so the disordered alloy's may be many times higher.", "The mesh of phonons stands for a supercell 13 Å wide. The electrons' smearing of 0.4 eV, with which the phonons were calculated, can hide a weak charge-density wave.", "The wire is a square one along an edge of the cubic cell, whose walls scatter every electron diffusely. Wires in other directions may differ: in our two tests on cubic metals, they gave up to 7% more in NiAl, and about twice as much in ReO₃.", "In our tests on 19 superconductors, which were without spin–orbit coupling, λ in PBEsol missed the value inferred from experiment by a factor of 1.4 on average.", "It's in PBEsol since the DFT code's linear response in r²SCAN doesn't take spin–orbit coupling."], "caution": "Some of these results are doubtful; see the notes after them.", "values": {"resistivity_300K_microohm_cm": 4.8, "resistivity_rise_300K_percent_per_K": 0.37, "resistivity_77K_microohm_cm": 0.65, "resistivity_of_8nm_wire_along_best_of_three_axes_300K_microohm_cm": 20, "current_weighted_mean_free_path_300K_nm": 23, "drude_lifetime_300K_fs": 22, "electronic_thermal_conductivity_by_wiedemann_franz_300K_W_per_m_K": 150, "plasma_energy_eV": 6.8, "root_mean_square_fermi_speed_1e6_m_per_s": 0.84, "states_of_both_spins_at_fermi_level_per_eV_per_atom": 0.41, "electron_phonon_coupling_lambda": 0.2, "transport_electron_phonon_coupling": 0.21, "phonon_energy_below_which_half_of_the_transport_coupling_lies_meV": 20, "phonon_energy_below_which_half_of_the_resistivity_at_77K_lies_meV": 20}, "structure": {"cell": {"a": 6.39}, "sites": [["Ta", "4a", 0, 0, 0], ["W", "4b", 0.5, 0.5, 0.5], ["W", "8c", 0.25, 0.25, 0.25]], "relaxed_in": "r²SCAN", "starting_structure": "an ordered model of a disordered alloy, made by putting other elements into a structure from the Materials Project or the Crystallography Open Database and relaxing it with the learned potential PET-OMat"}, "ground_state": {"method": "r²SCAN", "program": "dft", "energy_above_hull_meV_per_atom": 6, "magnetic_order": "none"}, "notes_on_the_results": {"notes": ["The values aren't for the structure given, but for the one to which it relaxes again in PBEsol without spin–orbit coupling, where its volume is 1.5% smaller.", "In μΩ cm, the resistivity is 1207 times the transport coupling, λ_tr, over the square of the plasma energy in eV, times 0.95 for how fully 300 K excites the phonons, and times 0.95 for the rest: the current favours the states that scatter least, and the bands change within kT of the Fermi level. The rise with temperature and the value at 77 K are by Ziman's formula, which at 77 K lay 10 to 80% above the full Boltzmann equation in our tests.", "The mean free path isn't scaled to the converged plasma energy, and its convergence with the mesh for the Fermi surface wasn't checked. With an eighth of the points on the mesh for the Fermi surface, the resistivity comes out 9% lower, and the wire's differs by 1%. The density of states on the mesh for the Fermi surface is 4% above the converged one, so λ is probably about as much too high. The phonons' own mesh wasn't refined. The phonons were calculated directly at none of the wavevectors that would double the primitive cell, so an instability there could be missed."]}, "run_times": {"this_property": ["PBEsol single point (4 atoms, 5×5×5 k-mesh): 4 s on 4 vCPUs (AMD EPYC).", "PBEsol relaxation, 2 runs (4 atoms, 5 steps): 4 s (8×8×8 k-mesh) and 6 s (15×15×15 k-mesh) on 4 vCPUs (AMD EPYC).", "PBEsol+SOC DFPT electron–phonon coupling with its ground state, Boltzmann resistivity and Eliashberg equations (4 atoms, 9×9×9 k-mesh, 3×3×3 q-mesh, 22×22×22 fine k- and q-mesh): 21 min on 60 vCPUs (Intel Xeon).", "Together these used 21 vCPU-hours."]}}